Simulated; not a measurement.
{"formula": "LaNiP2", "space_group": "I-4m2", "property": "optical response and colour of a metal", "method": {"name": "r²SCAN", "program": "dft", "known_error": "In our tests on 21 metals, its reflectance near 633 nm missed the measured one by 4 percentage points in the median, but by 19 to 28 in copper, TiN and AuAl₂, and in an earlier test by 38 in VN."}, "notes": ["The spectrum is that of independent particles, without local fields or spin–orbit coupling. The free electrons' damping isn't calculated, but taken as 0.1 eV. The transitions between bands are smeared by 0.1 eV, and their lifetimes, which would smooth peaks and dips, are left out.", "A reflectance is a flat surface's at normal incidence, and the colour is that of its mirror reflection in daylight. They and ε are means over polarisations. The film is free-standing and has that mean ε, and the sunlight is AM1.5G. The sphere is far smaller than the wavelength, and a value for a range is a mean over photon energy. The dip is the lowest clear local minimum from 390 to 750 nm, and its place is only rough.", "r²SCAN misplaces the f levels of La, so the transitions from or to them are unreliable.", "The lowest plasmon is taken as the first energy at which ε₁ rises through zero with an ε₂ under 2, or under 5 if that zero is sharp. The strongest peak of energy loss can lie far higher. Over 8 eV ε₁ often grazes zero, so the plasmon can be many eV wide, and another zero could have counted. Its energy hasn't been tested against measurement."], "structure": {"cell": {"a": 4.038, "c": 9.051}, "sites": [["La", "2a", 0, 0, 0], ["Ni", "2c", 0, 0.5, 0.25], ["P", "4e", 0, 0, 0.3728]], "relaxed_in": "r²SCAN", "starting_structure": "a calculated one from the Alexandria database"}, "values": {"unscreened_plasma_energy_of_free_electrons_eV": 4.01, "least_unscreened_plasma_energy_over_polarisations_eV": 3.81, "polarisation_of_plasmon_and_onset": "along c", "lowest_plasmon_eV": 15.93, "interband_onset_eV": null, "reflectance_percent": {"450 nm": 41, "550 nm": 36, "633 nm": 38, "650 nm": 37}, "permittivity_at_633_nm": {"ε1": 6.5, "ε2": 12}, "dip_in_reflectance": {"wavelength_nm": 560, "reflectance_percent": 36}, "interband_ε2": {"0.5 eV": 34, "0.75 eV": 28, "1 eV": 12, "1.25 eV": 9.5, "1.5 eV": 10, "2 eV": 12, "3 eV": 10, "5 eV": 7.9}, "colour_CIELAB": {"L*": 68, "a*": 2, "b*": -3, "C*": 4}, "sunlight_absorbed_by_an_opaque_piece_percent": 54, "daylight_through_a_10_nm_film_percent": 37, "width_of_hyperbolic_range_eV": 0.0, "absorption_of_a_small_sphere_in_water_um2_per_um3": {"400 to 700 nm": 14, "700 to 1350 nm": 10}, "mean_interband_ε2_from_800_to_2500_nm": 19}, "ground_state": {"method": "r²SCAN", "program": "dft", "energy_above_hull_meV_per_atom": 61, "magnetic_order": "none"}, "notes_on_the_results": {"notes": ["The free electrons' plasma energy is 4.01 eV (3.8 across c and 4.4 along c). The plasmon is given for light polarised along c, where the crystal conducts best. That polarisation's ε₁ first rises through zero at 1.15 eV, but with an ε₂ of 11 that is too damped to count as a plasmon. The lowest zero that is sharp, or has little loss, is the plasmon at 15.93 eV.", "Up to 8 eV, the mean ε₂ of the transitions between bands has local peaks of 47 at 0.6 eV, 12 at 2.7 eV and 10 at 6.0 eV. For light polarised along c, the ε₂ of the transitions between bands is already over 1 at 0.3 eV, the lowest energy that is looked at, so no onset is given. A clear window, in which it stays under 1 just above the plasmon, is looked for only where the plasmon lies under 5 eV.", "At 633 nm, by axis, ε is 4.5 + 8.4i across c and 11 + 19i along c. Depending on the polarisation, it reflects 33% across c and 48% along c, a contrast of 15 points.", "Between 0.5 and 5 eV, a small sphere of it in water absorbs with its most prominent peak at 1.28 eV, where its cross-section for each volume is 13 μm² per μm³ and ε is −2.1 + 9.2i for the polarisation that absorbs most. By 5 eV that cross-section has risen further, to 43. The sphere's plasmon needs ε₁ near −3.5 and a small ε₂.", "From 5.89 eV to 6.71 eV, ε₁ is negative for one polarisation and positive for another, and that is the widest of several such stretches. But to count as hyperbolic it has to be larger in size than ε₂ in both, and no such range is 0.05 eV wide. Within that stretch it comes nearest at 6.01 eV, where ε is 1.3 + 9.7i across c and −1.5 + 12i along c."]}, "run_times": {"this_property": ["r²SCAN single point with independent-particle optics (4 atoms, 864 k-points, 61 bands, k·p interpolation between the k-points): 42 s on 4 vCPUs (AMD EPYC)."]}}